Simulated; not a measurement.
{"formula": "AuAlO2", "space_group": "R-3m", "property": "relaxed structure and formation energy", "method": {"name": "r²SCAN", "program": "dft", "known_error": "On oxides and halides in our tests, it missed measured formation enthalpies by 0.07 eV per atom and volumes by 1% on average. Its competing phases and elements may have used any of our builds. Put on one zero, their energies agreed within 0.13 meV per atom in nine of ten, but about one magnetic run in fifty ended in another state."}, "notes": ["A learned potential took the relaxation's first steps, and DFT finished it. No distortion of lower symmetry was looked for, except any that an order of spins or orbitals brings, so the crystal may be unstable against one.", "The values with spin–orbit coupling rest on a further run, with no atom moved. All the others leave it out.", "The hull is built from a list of measured and predicted phases of these elements, in the same method. Most of those were relaxed by a learned potential and then loosely by DFT, which in a few left the potential's cell as it was.", "In our tests the cohesive energies of 22 transition metals missed by 0.4 eV per atom on average, and a compound carries its elements' errors in proportion.", "The formation energy is relative to fcc Au, fcc Al and O₂ molecules."], "caution": "Some of these results are doubtful; see the notes after them.", "values": {"formation_energy_eV_per_atom": -2.083, "energy_above_hull_meV_per_atom": 15, "cohesive_energy_eV_per_atom": 5.26, "band_gap_eV": 0.94, "gap_is_direct": false, "least_direct_gap_eV": 2.21, "density_g_per_cm3": 9.55, "volume_Å3_per_atom": 11.13, "magnetic_order": "none", "formation_energy_with_spin_orbit_eV_per_atom": -2.081, "band_gap_with_spin_orbit_eV": 0.89, "least_direct_gap_with_spin_orbit_eV": 1.93, "dimensions_of_bonding": 3, "is_polar": false, "nearest_neighbours_Å": {"Al–O": 1.92, "Au–O": 2.11}, "neighbours": {"Au": "2 O at 2.11 Å (180° apart) and 6 Au at 2.90 Å", "Al": "6 O at 1.92 Å [AlO₆ octahedron, angles 82 to 98°]", "O": "3 Al at 1.92 Å and 1 Au at 2.11 Å"}, "shortest_distances_of_other_pairs_Å": {"Al–Al": 2.9, "Au–Al": 3.48}, "lowest_mixture_of_other_formulas": [{"formula": "Al2O3", "space_group": "R-3c", "share_of_atoms": 0.625, "formation_energy_eV_per_atom": -3.308, "structure_is_from": "the Materials Project"}, {"formula": "Au2O3", "space_group": "Fdd2", "share_of_atoms": 0.208, "formation_energy_eV_per_atom": -0.144, "structure_is_from": "the Materials Project"}, {"formula": "Au", "share_of_atoms": 0.167}], "energy_above_that_mixture_meV_per_atom": 15}, "structure": {"cell": {"a": 2.9, "c": 18.336}, "sites": [["Au", "3a", 0, 0, 0], ["Al", "3b", 0, 0, 0.5], ["O", "6c", 0, 0, 0.1153]], "relaxed_in": "r²SCAN", "before_relaxation": {"source": "a calculated one from the Open Quantum Materials Database", "space_group": "R-3m", "cell": {"a": 2.914, "c": 18.437}, "sites": [["Au", "3a", 0, 0, 0], ["Al", "3b", 0, 0, 0.5], ["O", "6c", 0, 0, 0.1155]]}}, "notes_on_the_results": {"notes": ["Through its 6 O, Al shares edges with 6 Al. That count leaves out Au.", "Another structure of this formula, one from the Materials Project in space group P6_3/mmc, is level with the crystal, and has nearly the same volume.", "The relaxed crystal is itself among the listed phases, one built by analogy.", "No moments survive from a start with parallel spins.", "The band gap is indirect, from the zone-boundary point k = (0, 0.5, 1) to Γ. The least direct gap lies at a point near k = (0.46, 0, 1.2). Here k is in the reciprocal axes of the conventional cell.", "In our tests on compounds of Rh, Ir, Pd, Pt or Au with oxygen or a halogen, so narrow a gap in r²SCAN was typically 45 to 65% narrower than HSE06's, which may itself be too wide."]}, "run_times": {"relaxation_and_ground_state": ["The learned potential PET-MAD, first guess at the structure, which DFT may not use (4 atoms): 12 s on 4 vCPUs (AMD EPYC).", "r²SCAN single point, 4 runs (4 atoms): from 4 s (338 k-points) to 7 s (1,024 k-points) on 4 vCPUs (AMD EPYC), summing to 23 s.", "r²SCAN relaxation (4 atoms, 400 k-points, 5 steps): 9 s on 4 vCPUs (AMD EPYC).", "r²SCAN single point with band energies, 6 runs (4 atoms, 578 k-points): from 4 s (bands at 19 k-points) to 7 s (bands at 267 k-points) on 4 vCPUs (AMD EPYC), summing to 33 s.", "r²SCAN+SOC single point with band energies (4 atoms, 338 k-points, bands at 11 k-points): 7 s on 4 vCPUs (AMD EPYC).", "Together these used 5.6 vCPU-minutes."]}}